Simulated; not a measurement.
{"formula": "Sr2MgRhO6", "space_group": "I4/m", "property": "magnetic ground state among collinear orders", "method": {"name": "r²SCAN", "program": "dft", "known_error": "On insulators without a U in our tests, it told rightly whether a magnet has a net moment or is an antiferromagnet in 124 of 135, missed measured ordered moments by 0.4 μB on average, and gave an order to 9 of 22 that really have none. Its competing phases and elements may have used any of our builds. Put on one zero, their energies agreed within 0.13 meV per atom in nine of ten, but about one magnetic run in fifty ended in another state."}, "notes": ["The moments are spins alone, and a site's is that within a sphere whose radius is about 0.4 of its atom's shortest bond. That holds only a third to three quarters of a 4d or 5d ion's spin.", "A label such as O2 counts that element's sites, in the structure's order."], "caution": "Some of these results are doubtful; see the notes after them.", "values": {"magnetic_order": "antiferromagnetic", "net_moment_μB_per_formula_unit": 0.0, "site_moments_μB": {"Rh": [1.21, -1.21], "O2": [0.19, -0.19], "O1": [0.14, -0.14]}, "list_of_orders": [{"order": "the ground state's order (spins opposed in 2/3 of the Rh–Rh pairs at 5.54 Å)", "energy_meV_per_magnetic_atom": -57}, {"order": "spins opposed in all of the Rh–Rh pairs at 5.54 Å", "energy_meV_per_magnetic_atom": -48}, {"order": "spins opposed in 1/3 of the Rh–Rh pairs at 5.54 Å", "energy_meV_per_magnetic_atom": -41}, {"order": "parallel spins", "energy_meV_per_magnetic_atom": 0}]}, "structure": {"cell": {"a": 5.534, "c": 7.923}, "sites": [["Sr", "4d", 0, 0.5, 0.25], ["Mg", "2a", 0, 0, 0], ["Rh", "2b", 0, 0, 0.5], ["O", "4e", 0, 0, 0.2576], ["O", "8h", 0.2241, 0.2914, 0]], "relaxed_in": "r²SCAN", "starting_structure": "a calculated one from the Open Quantum Materials Database"}, "ground_state": {"method": "r²SCAN", "program": "dft", "energy_above_hull_meV_per_atom": 0}, "notes_on_the_results": {"notes": ["By their coarse meshes of k-points, the list's energies can be several meV off.", "The crystal's relaxation began in space group R-3 with 10 atoms in the primitive cell, and didn't keep that symmetry, though it ended within 0.03 Å of some that it had lacked.", "The magnetic order is undecided, since the states that were compared may fill their orbitals differently. The values are for the one that ends lowest. Spins are parallel out to 5.53 Å, and opposed in all of the Rh–Rh pairs at 5.57 Å and in none at 7.83 Å. The spins form alternating (001) layers, 4.0 Å apart.", "This is the lowest state found from five collinear starts. The list's distances and energies, per Rh, are from rougher runs with fewer k-points, on the structure relaxed from parallel spins. With the two compared states relaxed and with the full k-points, this state lies 62 meV per Rh below parallel spins. The list leaves out the state without moments, which lies at +386. In the list, the state at 0 is a metal.", "This order drops a symmetry axis through the Rh ions, whose partly filled d level can then take a filling of its orbitals that parallel spins may have missed. So its difference from parallel spins may not be a coupling of the spins, and the order is in doubt.", "Without a U, the gap in r²SCAN of a compound with moments on an open d shell can be several times too narrow.", "The ground state leaves out spin–orbit coupling, which is strong on Rh, and can change or remove the moments, and with them the order and any gap."]}}